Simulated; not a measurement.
{"formula": "MnPt5Zn2", "space_group": "I4/mmm", "property": "plasma frequency and Fermi velocity", "method": {"name": "r²SCAN", "program": "The DFT code and BoltzTraP2 26.3.1", "known_error": "In our tests on 28 metals, its plasma frequencies missed the measured ones by 13% in the median and were mostly too high, most of all in the magnets Fe and FeSn, at 1.7 and 2.6 times the measured."}, "notes": ["BoltzTraP2 interpolated the bands from 10404 irreducible k-points. The sums over the Fermi surface are at 300 K, without spin–orbit coupling. The plasma frequency is Drude's, unscreened. All electrons are taken to have one mean free path λ, which isn't calculated. Correlations that make electrons heavier are left out.", "These are the figures of the magnetic order that is given, and can change much with that order.", "The remaining notes are on the crystal's structure and ground state.", "r²SCAN can give a metal moments that are too large, or that the real one lacks, and can choose the wrong order."], "values": {"plasma_frequency_eV": 3.98, "rms_fermi_velocity_1e5_m_per_s": 3.78, "resistivity_times_mean_free_path_1e-16_ohm_m2": 14.3, "lowest_plasma_frequency_eV": 3.25, "highest_plasma_frequency_eV": 4.3, "resistivity_times_mean_free_path_along_best_axis_1e-16_ohm_m2": 12.0, "resistivity_times_mean_free_path_along_worst_axis_1e-16_ohm_m2": 23.0}, "structure": {"cell": {"a": 3.988, "c": 14.707}, "sites": [["Mn", "2a", 0, 0, 0], ["Pt", "2b", 0, 0, 0.5], ["Pt", "8g", 0, 0.5, 0.132], ["Zn", "4e", 0, 0, 0.2498]], "relaxed_in": "r²SCAN", "starting_structure": "a calculated one from the Alexandria database"}, "ground_state": {"method": "r²SCAN", "program": "dft", "energy_above_hull_meV_per_atom": 32, "magnetic_order": "antiferromagnetic"}, "notes_on_the_results": {"notes": ["The plasma frequency is 4.30 eV in the ab plane and 3.25 along c, with a root mean square of 3.98. On their own k-mesh, these sums have 0.62 states per eV and atom at the Fermi level.", "The resistivity times λ is 12.0 × 10⁻¹⁶ Ω m² in the ab plane and 23.0 along c, with a harmonic mean of 14.3."]}, "run_times": {"this_property": ["r²SCAN single point with band energies, 54 runs (16 atoms, 392 k-points, spin-polarised): from 17 s (bands at 45 k-points) to 94 s (bands at 352 k-points) on 16 vCPUs (AMD EPYC), summing to 63 min.", "BoltzTraP2, band interpolation and Boltzmann transport, 5 runs (16 atoms, 20 bands): from 8 s (45 irreducible k-points) to 24 s (1,445 irreducible k-points) on 4 vCPUs (Intel Xeon), summing to 66 s.", "BoltzTraP2, band interpolation and Boltzmann transport, 2 runs (16 atoms, 20 bands): 2.2 min (3,876 irreducible k-points) and 8.9 min (10,404 irreducible k-points) on 32 vCPUs.", "Together these used 23 vCPU-hours."]}}